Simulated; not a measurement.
{"formula": "TaFeCoSn", "space_group": "F-43m", "property": "magnetocrystalline anisotropy and orbital moments", "method": {"name": "r²SCAN with spin–orbit coupling, by second variation with a local stand-in for r²SCAN's exchange–correlation kernel in the spins' response", "program": "dft", "known_error": "We haven't tested its orbital moments against measurements."}, "notes": ["Orbital moments are means over a site's atoms, within atomic spheres, in second variation, and positive where parallel to the atom's spin.", "The finest k-mesh has 729 points, with 45 empty bands and a smearing of 0.1 eV.", "The remaining notes are on the crystal's structure and ground state.", "r²SCAN puts the magnetic metals Cr, Fe and Co too low in energy beside many of their compounds, so one that has been made can seem unstable, most of all where that element is among its competing phases. r²SCAN puts grey tin, the reference for Sn, about 0.1 eV per atom too far below white tin, the metal (against the real difference in Mehl et al., arXiv:2010.07168). So a metal's formation energy can be about 0.1 eV too high for each Sn atom, as our fit to measured intermetallics also finds, with a wide scatter. That changes its energy above the hull only where elemental Sn is a competing phase.", "r²SCAN can give a metal moments that are too large, or that the real one lacks, and can choose the wrong order."], "structure": {"cell": {"a": 6.125}, "sites": [["Ta", "4a", 0, 0, 0], ["Fe", "4c", 0.25, 0.25, 0.25], ["Co", "4d", 0.75, 0.75, 0.75], ["Sn", "4b", 0.5, 0.5, 0.5]], "relaxed_in": "r²SCAN", "starting_structure": "a calculated one from the Open Quantum Materials Database"}, "values": {"anisotropy_constant_MJ_per_m3": null, "spin_magnetisation_T": 0.41, "orbital_moments_μB": {"spins along a": {"Ta": -0.003, "Fe": 0.024, "Co": 0.059}}}, "ground_state": {"method": "r²SCAN", "program": "dft", "energy_above_hull_meV_per_atom": 114, "magnetic_order": "ferromagnetic"}, "notes_on_the_results": {"notes": ["Spin–orbit coupling is added to the collinear state by second variation. In r²SCAN the spin moments within atomic spheres are Ta −0.18, Fe 1.32, Co 1.16 μB.", "The crystal and its order are cubic, so to second order in the coupling no direction is favoured. The fourth-order constant that is left isn't calculated. In a metal it is usually some hundredths of a MJ/m³, but can be much more where an atom has a large orbital moment."]}, "run_times": {"this_property": ["r²SCAN single point with force-theorem magnetic anisotropy (4 atoms, 9×9×9 k-mesh, spin-polarised): 37 s on 4 vCPUs (Intel Xeon)."]}}